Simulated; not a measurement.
{"formula": "MgSiO3", "space_group": "R-3", "property": "relaxed structure and ground state", "method": {"name": "PBE0", "program": "dft", "in_general": "The crystal is relaxed with density functional theory in a plane-wave PAW code, using PBE0, a hybrid functional with a quarter of exact exchange, with spin. DFT starts from a learned potential's guess (PET-MAD or PET-OMat) where that lies near the starting structure, and from the starting structure too where the guess goes far. A few collinear magnetic orders are tried wherever a moment survives, and the relaxation keeps the starting symmetry unless such an order lowers it. All this is at 0 K, for perfectly ordered crystals, without zero-point energy, spin–orbit coupling, a Hubbard U or long-range dispersion forces. Here r²SCAN relaxes each crystal first and searches its magnetic orders. PBE0 then relaxes it again on a coarser k-mesh, and its energy is corrected to the usual mesh by the change that r²SCAN shows between the two. In HSE06, where we tested it, that leaves an error of about 2 meV per atom in an insulator, and up to 20 in a metal. Where both functionals give a crystal no moments and a gap of over 0.15 eV, and r²SCAN shows that the coarser mesh displaces its structure, that is corrected in the same way."}, "structure": {"cell": {"a": 4.724, "c": 13.561}, "sites": [["Mg", "6c", 0, 0, 0.1399], ["Si", "6c", 0, 0, 0.3418], ["O", "18f", 0.0113, 0.3811, 0.9266]], "relaxed_in": "PBE0", "starting_structure": "a calculated one from the Materials Project", "before_relaxation": {"space_group": "R-3", "cell": {"a": 4.787, "c": 13.729}, "sites": [["Mg", "6c", 0, 0, 0.1396], ["Si", "6c", 0, 0, 0.3421], ["O", "18f", 0.0114, 0.3815, 0.9265]]}}, "values": {"volume_Å3_per_atom": 8.74, "density_g_per_cm3": 3.82, "formation_energy_eV_per_atom": -2.834, "band_gap_eV": 8.94, "least_direct_gap_eV": 9.05, "magnetic_order": "none"}, "notes_on_the_results": {"notes": ["Relaxed MgSiO₃: space group R-3, 10 atoms in the primitive cell, 8.74 Å³ per atom, 3.82 g/cm³", "Neighbours: Mg has 6 O (3 at 1.99 and 3 at 2.18 Å) [MgO₆ octahedron, angles 70 to 101°]. Si has 6 O (3 at 1.76 and 3 at 1.82 Å) [SiO₆ octahedron, angles 80 to 97°]. O has 2 Si at 1.76 and 1.82 Å and 2 Mg at 1.99 and 2.18 Å. The shortest Si–Si distance is 2.74 Å, Mg–Si 2.74 Å and Mg–Mg 2.82 Å.", "Formation energy: −2.834 eV per atom, from hcp Mg (space group P6_3/mmc), Si (space group Fd-3m) and O₂ molecules.", "Magnetism: no moments.", "r²SCAN had relaxed the crystal to 8.76 Å³ per atom.", "Band gap (PBE0): 8.94 eV, indirect, from a point near k = (0.08, 0.18, 0.07) to Γ. The least direct gap is 9.05 eV, at Γ. On this structure r²SCAN's gap is 7.14 eV, and its least direct gap is 7.26 eV. Here k is in the reciprocal axes of the conventional cell."]}, "run_times": {"this_calculation": ["r²SCAN single point, 4 runs (10 atoms): from 4 s (100 k-points, spin-polarised) to 8 s (448 k-points) on 4 vCPUs (Intel Xeon), summing to 22 s.", "r²SCAN relaxation (10 atoms, 100 k-points, 5 steps): 5 s on 4 vCPUs (Intel Xeon).", "PBE0 relaxation (10 atoms, 50 k-points, 6 steps): 8 s on 16 vCPUs (AMD EPYC).", "r²SCAN single point with band energies, 3 runs (10 atoms, 100 k-points): from 4 s (bands at 42 k-points) to 7 s (bands at 139 k-points) on 4 vCPUs (Intel Xeon), summing to 16 s.", "PBE0 single point with band energies (10 atoms, 4×4×4 k-mesh, bands at 1 k-point): 12 s on 16 vCPUs (AMD EPYC).", "Together these used 8.2 vCPU-minutes."]}}